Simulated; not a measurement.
{"formula": "K2NaTlP2", "space_group": "Ibam", "property": "orbital make-up of the electronic states", "method": {"name": "r²SCAN+rVV10, with Löwdin's projections of the states", "program": "our DFT code", "known_error": "In our tests on 61 crystals, our DFT code and VASP agreed within 0.05 eV on a centre and 1 point on a share nine times in ten, but another choice of orbitals often changes a share by 10 to 60% of itself, and typically moves a centre by 0.1 eV, or by 0.3 for an early metal's d and 0.7 for a metal's p."}, "notes": ["Our DFT code projects the states on free atoms' orbitals, made orthogonal by Löwdin's method, and our own script averages over energy, so counts and shares are approximate.", "A shell's centre is the mean energy of the middle 80% of its filled states, over all its element's atoms, and its marks are the means around their 10% and 90% points. Its count includes its share of the bonds, so a formally empty shell has one too.", "Energies are from the valence-band top, and states are counted down to −17 eV. A shell may have gaps between its marks, so its centre is a mean and needn't be a level. Weight in a distant band can pull a mark far out, and the centre too.", "The shares of the highest filled and the lowest empty state are means over any states that are degenerate with them. Those within 0.3 eV can differ, since a flatter band nearby can outweigh that state.", "The rest of the states lies in shells that aren't named, such as most elements' outer s, or in no orbital, as between the atoms. Most metals' empty p shells aren't projected on, so their neighbours' counts and shares take in part of that weight.", "These states are calculated without spin–orbit coupling, which would split Tl 6p.", "The remaining notes are on the crystal's structure and ground state.", "Without spin–orbit coupling, a narrow gap in r²SCAN+rVV10 of a compound of Sb, Te, Hg or Tl can be too wide as well as too narrow."], "structure": {"cell": {"a": 6.574, "b": 14.949, "c": 6.725}, "sites": [["K", "8j", 0.2424, 0.1752, 0], ["Na", "4a", 0, 0, 0.25], ["Tl", "4b", 0.5, 0, 0.25], ["P", "8j", 0.2239, 0.3975, 0]], "relaxed_in": "r²SCAN+rVV10", "starting_structure": "a calculated one from the Alexandria database"}, "values": {"filled_shells": {"K 3p": {"electrons_per_atom": 6.0, "centre_eV": -14.54, "lower_mark_eV": -14.6, "upper_mark_eV": -14.5}, "Tl 6s": {"electrons_per_atom": 1.2, "centre_eV": -6.41, "lower_mark_eV": -10.4, "upper_mark_eV": -5.0}, "Tl 6p": {"electrons_per_atom": 1.8, "centre_eV": null, "lower_mark_eV": null, "upper_mark_eV": -1.2}, "P 3p": {"electrons_per_atom": 4.3, "centre_eV": -1.26, "lower_mark_eV": -3.8, "upper_mark_eV": -0.4}}, "shares_within_0.3_eV_of_the_valence_band_top_percent": {"P 3p": 94, "Tl 6p": 1, "the rest": 5}, "shares_within_0.3_eV_of_the_conduction_band_bottom_percent": {"P 3p": 45, "Tl 6s": 29, "Tl 6p": 1, "the rest": 25}, "shares_of_the_highest_filled_state_percent": {"P 3p": 96, "the rest": 4}, "shares_of_the_lowest_empty_state_percent": {"P 3p": 49, "Tl 6s": 28, "the rest": 22}}, "ground_state": {"method": "r²SCAN+rVV10", "program": "our DFT code", "energy_above_hull_meV_per_atom": 29, "magnetic_order": "none"}, "notes_on_the_results": {"notes": ["Part of Tl 6p lies far down, among the s bands, which pull its lower mark down to −9.8 eV, and can pull its centre too, which comes out at −4.11 eV, so neither is given as a value.", "The highest energy at which K 3p holds most of the states is −14.44 eV, and the next band begins 2.40 eV above that."]}, "run_times": {"this_property": ["Our DFT code, r²SCAN+rVV10 single point with density of states (12 atoms, 5×5×5 k-mesh, 9×9×9 k-mesh for the density of states): 27 s on 16 vCPUs (Intel Xeon)."]}}